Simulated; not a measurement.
{"material": "amorphous Ge₂₀Se₅₉Te₂₁", "nominal_atomic_percent": {"Ge": 20.0, "Se": 59.0, "Te": 21.0}, "how_its_cells_were_made": "A learned potential (a NEP) cooled 6 melts of about 100 atoms (starting temperature 1200 K) at 0.7 K/ps, under 0.3 GPa, and another, PET-MAD, annealed them. VASP, in r²SCAN+rVV10 without spin, then relaxed each glass's atoms and volume at 0 K. The melts were cooled under a load, which was chosen to bring six trial glasses near their measured densities. So fast a quench leaves more disorder than a real glass has, and the composition may really crystallise or unmix.", "cell": "Number 2 of 6. One cell's values scatter about the glass's.", "atoms_in_the_cell": {"Ge": 20, "Se": 59, "Te": 21}, "structure": {"method": "A learned potential's quench, last relaxed in r²SCAN+rVV10 by our DFT code.", "cubic_cell_side_angstrom": 14.721, "positions_angstrom": {"Ge": [[6.97, 12.92, 13.52], [13.98, 9.47, 4.33], [10.66, 11.11, 4.52], [8.18, 0.67, 7.77], [0.51, 0.05, 13.07], [8.96, 11.04, 10.68], [9.66, 14.54, 5.19], [0.01, 8.19, 0.9], [1.99, 12.59, 0.96], [14.17, 13.67, 10.42], [11.13, 1.22, 2.3], [5.25, 10.93, 11.18], [10.99, 7.85, 5.83], [4.67, 10.38, 14.7], [11.99, 1.42, 14.07], [8.16, 6.13, 4.81], [6.55, 8.55, 2.61], [1.0, 12.67, 3.85], [3.32, 9.27, 8.65], [5.17, 3.75, 14.18]], "Se": [[10.24, 1.39, 6.85], [6.02, 12.13, 0.85], [10.53, 0.93, 12.25], [13.37, 7.68, 5.76], [13.8, 9.77, 14.06], [7.78, 0.29, 14.3], [1.1, 8.71, 7.92], [7.65, 13.7, 6.13], [13.64, 11.89, 8.89], [8.33, 14.47, 9.94], [12.11, 10.02, 2.99], [8.06, 8.59, 0.75], [8.98, 0.62, 3.07], [14.66, 4.61, 3.31], [11.96, 14.29, 0.81], [5.28, 2.46, 12.17], [10.38, 6.39, 7.5], [5.73, 9.34, 12.87], [3.4, 3.3, 3.71], [4.57, 10.31, 6.88], [8.9, 11.64, 13.0], [5.9, 0.78, 1.0], [6.88, 2.61, 8.12], [3.41, 2.26, 6.98], [4.48, 7.25, 9.03], [2.88, 3.51, 14.71], [5.27, 13.18, 11.92], [3.24, 12.44, 2.98], [4.71, 12.49, 7.91], [8.67, 11.5, 3.21], [12.74, 0.51, 9.32], [14.16, 2.16, 13.37], [14.55, 12.25, 1.85], [4.34, 8.89, 1.77], [2.58, 13.36, 7.55], [10.01, 4.13, 10.1], [5.75, 6.01, 13.68], [13.53, 13.14, 12.67], [10.33, 10.02, 6.56], [6.51, 3.02, 1.29], [9.46, 7.67, 12.0], [2.98, 10.62, 10.55], [2.15, 0.05, 0.07], [1.06, 8.76, 2.94], [0.83, 0.23, 4.62], [13.08, 6.55, 1.47], [0.28, 11.24, 5.59], [8.52, 3.81, 4.61], [6.93, 10.47, 9.55], [11.07, 3.08, 0.81], [2.47, 10.96, 14.02], [7.1, 10.14, 4.31], [12.53, 1.57, 4.21], [1.59, 14.55, 10.94], [10.43, 9.2, 10.42], [9.96, 7.27, 3.74], [11.63, 13.21, 5.03], [6.13, 6.42, 3.51], [11.56, 6.85, 14.39]], "Te": [[3.23, 0.2, 5.6], [10.26, 12.89, 9.41], [12.79, 4.23, 7.74], [0.82, 5.94, 10.5], [6.28, 3.09, 5.68], [4.74, 7.05, 6.45], [8.22, 5.97, 10.61], [2.14, 3.59, 9.73], [14.29, 9.58, 9.74], [7.58, 6.94, 7.16], [2.88, 5.14, 1.91], [4.6, 4.47, 10.72], [0.14, 5.57, 13.12], [1.52, 3.94, 5.35], [12.41, 4.1, 4.38], [2.02, 7.24, 14.25], [14.4, 1.94, 7.91], [8.08, 6.17, 0.07], [9.1, 3.0, 12.24], [11.31, 9.36, 14.42], [12.64, 5.12, 10.42]]}}, "density": {"method": "The volume that VASP's r²SCAN+rVV10 gave after the learned potential's quench.", "known_error": "It was about 4% under the measured density in 32 chalcogenide glasses and films.", "g_per_cm3": 4.58}, "thermal_conductivity": {"method": "Calculated by the harmonic theory of Allen and Feldman, in r²SCAN+rVV10 without spin, by our plane-wave PAW DFT code. That relaxed the cell's atoms again at its volume, to 0.003 eV/Å, and found its force constants by perturbation theory, at 300 eV and Γ. They were interpolated to 4×4×4 wavevectors, with the long-ranged forces of the Born charges. A mode's diffusivity sums its couplings to the others by the heat flux, and we gave that sum's delta function a Gaussian's standard deviation of 0.35 meV, which is four spacings of the lower half of the modes. The modes have Bose–Einstein statistics, and the structure is frozen at every temperature. Anharmonicity, the long free paths of sound waves, any electrons' heat and a film's interfaces are left out.", "known_error": "It usually reads low, and it failed its check on changes. For about 35 chalcogenide glasses and films at room temperature, it gave a median of about 0.75 of the measured value, and 0.6 to 1.15 for eight in ten. Most bulk selenides read about 0.7, as did Ge₂Sb₂Te₅, the best-measured film, while one laboratory's films and two Te-rich glasses mostly read high. It followed the changes among bulk Ge–Ga–Se glasses, but among like tellurides it did worse than assuming none. Other temperatures are unchecked, and many such glasses soften or crystallise below 600 K.", "cautions": ["Some of these results are doubtful; see the notes after them."], "at_300_k_w_per_m_k": 0.141, "along_x_y_and_z_at_300_k_w_per_m_k": [0.142, 0.142, 0.138], "by_temperature_w_per_m_k": {"100 K": 0.13, "150 K": 0.136, "200 K": 0.138, "250 K": 0.14, "300 K": 0.141, "400 K": 0.141, "500 K": 0.142, "600 K": 0.142}, "notes_on_the_results": {"cautions": ["In this cell, some interpolated modes away from Γ are imaginary, and are left out."]}}, "dielectric_response": {"method": "Perturbation theory in r²SCAN+rVV10 by our DFT code, on one shifted k-point, with the ions' part from the harmonic modes at Γ. One soft mode can dominate that part in a cell.", "known_error": "These weren't checked against measurements, and defect levels in a quenched cell's gap can inflate them. In 99 chalcogenide cells the electronic constant was a median 6% above that of a method in VASP, and the static one 9%. In this cell, the program warned that the k-points may be too few for this response.", "electronic_dielectric_constant": 8.22, "static_dielectric_constant": 14.6, "mean_born_charges_e": {"Ge": 2.48, "Se": -1.07, "Te": 0.64}}, "run_times": ["r²SCAN+rVV10 relaxation, perturbation theory with a field and Allen–Feldman sums in our DFT code (100 atoms): 1,440 s on 16 vCPUs (AMD EPYC)."]}